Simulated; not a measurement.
{"step": "RuCl2(CO)3* → RuCl2(CO)2* + CO*", "face": "RuAl(110)", "about": "Part of a network of reactions for the thermal atomic layer deposition of RuAl on itself. The slab was cut from the crystal at rev-vdW-DF2's lattice (a = 2.993 Å), and is 6.3 Å thick, with its lowest 50% of atoms held and Al and Ru outermost. In rev-vdW-DF2 its surface energy is 42% above that of the lowest face that was tried, (100), at chemical potentials midway between those of the film's equilibria with its two neighbouring solids. In rev-vdW-DF2's tests of this slab with Cl, CO and an adatom, a finer k-mesh than the energies' moved an energy of adsorption by up to 0.007 eV (0.4%), a wider cell (where the site was the same) by 0.01 eV (0.6%), and more held layers by 0.05 eV (2.7%), where the percentages are of those energies' mean size. The clean slab has no moment in rev-vdW-DF2, but r²SCAN+rVV10 has a magnetic state that is 1 meV an atom lower, which isn't used.", "method": "Plane-wave PAW DFT in our DFT code. rev-vdW-DF2 made the structures and vibrations, from starts that learned potentials proposed, and r²SCAN+rVV10, optB88-vdW and RPBE are single points on those structures. optB88-vdW is close kin to rev-vdW-DF2, so their agreement shows little, and RPBE has no dispersion, so it binds large fragments too weakly. A star marks what is adsorbed. Each fragment is alone in its cell on a clean face, where a film that grows is crowded and rough. Energies are electronic, with no zero-point energy unless they say so. The slab is Al32Ru32, with its lowest 32 atoms held, in a cell of 1.01 nm² by 25 Å, with a dipole correction. Its k-mesh is 2×2 shifted for structures and 3×3 for energies, which are extrapolated from a Gaussian smearing of 0.2 eV. Each energy had a search for lower electronic states. rev-vdW-DF2's also tested for a magnet, and the other methods have spin only where it found one. Wavenumbers are with the slab held still, so by the reduced mass the stretch of a bond to one of its atoms is too low, by up to about half where that atom is much the lighter. Reactants and products are each at their lowest found, and apart, from runs that aren't among those timed here. For a metal complex that any cycle doses, a whole silane, H2, O2, O3 and N2O, that is only among the forms in which it lands from the gas. Free molecules and solids were relaxed in rev-vdW-DF2 too, in cells and meshes of their own, and each method has one cutoff for them and the slab. Atoms count as bonded within 1.22 times the sum of their covalent radii plus 0.1 Å, and hollows of different stacking aren't told apart.", "search": "The learned potential PET-MAD began 18 scans and 40 guesses with the bonds half made, and refined the lowest, which it also tried at 24 other places. Another learned potential climbed from 32 copies of the lowest tops. DFT tried 3 of the lowest paths, and a lower one may exist. Moves between sites and conformers are taken to be faster than the step. One calculator jumped between all these structures, which is the likely cause of any warning on its trajectory's energy.", "known_errors": ["Against 15 barriers of small molecules on Ru, Rh, Ir and NiAl, derived from measurements (three are those of functionals that match molecular beams, one of them RPBE), the mean absolute error was 0.41 eV (46% of the mean size) in rev-vdW-DF2, 0.50 (55%) in r²SCAN+rVV10, 0.35 (39%) in optB88-vdW and 0.16 (18%) in RPBE. On average rev-vdW-DF2 put the 7 from the gas 0.56 eV (77%) too low, the 5 splittings on the surface 0.29 eV (31%) too low and the 3 recombinations 0.28 eV (22%) too high. In rev-vdW-DF2, 29 differences between them of over 0.2 eV (0.87 on average) were 58% off, and 86% had the right sign. So rev-vdW-DF2 missed our pass mark (0.2 eV and 25%, with differences under 50% off and 85% right in sign). RPBE met it. Trends between faces are barely tested. No measured case had a halogen, a precursor or a large ligand, or was on Mo or a silicide.", "In all 26 whole reactions that were checked against tabulated enthalpies (of metal halides, carbonyls and RuO₄), all four methods put the way from the gaseous precursor to the film too far uphill, by a mean 1.6 to 1.9 eV a molecule (47% to 57% of the mean size). Their spread doesn't show this error, and how it's shared among the steps is unknown.", "A random 162 steps were searched again on PET-MAD alone, about three times as hard and from another seed. In rev-vdW-DF2 its top was over 0.1 eV lower (about 14% of a typical barrier) in 24, and that much higher in 11. Only 10 of the lower ones were converged saddles that lead to the products, and those were at most 0.5 eV lower.", "As a test of the program alone, VASP made r²SCAN+rVV10 single points on the same structures for 1099 steps of smaller fragments without spin. Its barriers differed from our DFT code's by a mean 0.004 eV (0.6% of their mean size), and by at most 0.03."], "outcome": "The top is a saddle that was converged on DFT's forces, with a negative curvature along its mode. DFT relaxations from its two sides gave the structures before and after it. Those could stop at 0.05 eV/Å, so either may be a shelf and no true minimum.", "top_above_the_reactants_eV": {"rev-vdW-DF2": 0.3, "r²SCAN+rVV10": 0.33, "optB88-vdW": 0.28, "RPBE": 0.25, "range": "0.08 eV, 28% of their mean size (0.05 eV without RPBE)"}, "top_above_the_free_molecule_eV": {"rev-vdW-DF2": -4.6, "r²SCAN+rVV10": -5.22, "optB88-vdW": -4.38, "RPBE": -2.45, "range": "2.77 eV, 67% of their mean size (0.84 eV without RPBE)", "signs": "agree"}, "reaction_energy_eV": {"rev-vdW-DF2": -0.78, "r²SCAN+rVV10": -0.83, "optB88-vdW": -0.76, "RPBE": -0.75, "range": "0.08 eV, 10% of their mean size (0.07 eV without RPBE)", "signs": "agree"}, "rates": {"about": "By transition-state theory, at kT/h over the highest in free energy of the top and the two sides, with no tunnelling, diffusion or count of equivalent paths. Where two fragments meet, a constant is per site, and is to be multiplied by both coverages. The adsorbate's atoms vibrate harmonically on a rigid slab, with imaginary modes and those under 50 cm⁻¹ raised to that, which understates the entropy of what is loosely bound.", "°C": [200, 300, 400], "forward": {"rev-vdW-DF2_zero_point_change_to_the_top_eV": -0.01, "rev-vdW-DF2_prefactor_over_the_top_at_300_°C_per_s": "8.6e+12", "log10_rate_constant_per_s": {"rev-vdW-DF2": [9.9, 10.4, 10.8], "r²SCAN+rVV10": [9.5, 10.1, 10.6], "optB88-vdW": [10.0, 10.6, 10.9], "RPBE": [10.4, 10.8, 11.2], "range": [0.9, 0.7, 0.6], "range_without_RPBE": [0.5, 0.5, 0.3]}}, "backward": {"rev-vdW-DF2_zero_point_change_to_the_top_eV": -0.01, "rev-vdW-DF2_prefactor_over_the_top_at_300_°C_per_s": "7.3e+12", "log10_rate_constant_per_s": {"rev-vdW-DF2": [1.4, 3.4, 4.8], "r²SCAN+rVV10": [0.6, 2.7, 4.3], "optB88-vdW": [1.8, 3.7, 5.1], "RPBE": [2.3, 4.2, 5.5], "range": [1.7, 1.5, 1.2], "range_without_RPBE": [1.2, 1.0, 0.8]}}, "from_the_gas": {"about": "Of an ideal gas that is trapped at every collision, and then either leaves or takes this step, on 15 sites a nm².", "collisions_per_site_and_s_at_10_Pa": [5000.0, 4600.0, 4200.0], "log10_chance_per_collision": {"rev-vdW-DF2": [0.0, 0.0, 0.0], "r²SCAN+rVV10": [0.0, 0.0, 0.0], "optB88-vdW": [0.0, 0.0, 0.0], "RPBE": [0.0, 0.0, 0.0], "range": [0.0, 0.0, 0.0], "range_without_RPBE": [0.0, 0.0, 0.0]}}}, "in_rev-vdW-DF2": {"apart": {"RuCl2(CO)3*": "Ru to 2 Al and 2 Ru; C to 1 Al and 2 Ru (×2); O to 1 Ru (×2); Cl to 2 Ru (×2)", "RuCl2(CO)2*": "Ru to 2 Al and 2 Ru; C to 1 Al and 2 Ru (×2); O to 1 Ru (×2); Cl to 2 Ru (×2)", "CO*": "C to 1 Ru"}, "along_the_path": {"before": {"eV_against_the_top_on_the_structures_mesh": -0.28, "parting_Ru1–C4_Å": 2.06, "bonded": "Ru to 2 Al and 2 Ru; C to 1 Al and 2 Ru (×2); O to 1 Ru (×2); Cl to 2 Ru (×2)"}, "top": {"eV_against_the_top_on_the_structures_mesh": 0.0, "parting_Ru1–C4_Å": 2.65, "bonded": "Ru to 2 Al and 2 Ru; C to 2 Ru; C to 1 Al and 2 Ru; O to 1 Ru; Cl to 2 Ru (×2)"}, "after": {"eV_against_the_top_on_the_structures_mesh": -0.1, "parting_Ru1–C4_Å": 3.17, "bonded": "Ru to 2 Al and 2 Ru; C to 1 Al and 2 Ru (×2); O to 1 Ru; Cl to 2 Ru (×2)"}}, "at_the_top": {"bonds_to_the_slab_Å": {"Ru1–Al(s)": [2.58, 2.67], "Ru1–Ru(s)": [2.78, 2.81], "C4–Ru(s)": [1.97, 2.12], "C6–Ru(s)": [2.15, 2.23], "C6–Al(s)": [2.32], "O7–Ru(s)": [2.22], "Cl8–Ru(s)": [2.47, 2.49], "Cl9–Ru(s)": [2.47, 2.52]}, "own_bonds_Å": {"Ru1–C2": 1.91, "C2–O3": 1.15, "C4–O5": 1.2, "Ru1–C6": 1.98, "C6–O7": 1.24, "Ru1–Cl8": 2.52, "Ru1–Cl9": 2.63}, "bader_charge_e": -2.15, "bader_charges_e": {"Ru1": 0.16, "C2": 0.95, "O3": -1.08, "C4": 0.53, "O5": -1.07, "C6": 0.33, "O7": -1.06, "Cl8": -0.44, "Cl9": -0.47}, "work_function_eV": {"clean": 4.91, "with_it": 5.48}, "d_band_centre_of_the_bonded_atoms_when_clean_eV": -0.83, "largest_move_of_a_slab_atom_Å": 0.3, "wavenumbers_cm-1": "147i 54 60 100 103 115 131 146 155 162 172 195 203 207 225 286 313 370 377 384 434 446 468 540 1455 1671 2003", "structure_Å": "Ru1 0.00 0.00 2.00; C2 -0.59 0.36 3.78; O3 -0.91 0.57 4.86; C4 -2.61 -0.16 1.55; O5 -3.16 -0.56 2.54; C6 -0.43 1.89 1.61; O7 -0.31 2.97 2.22; Cl8 2.52 0.05 2.14; Cl9 0.50 -2.58 2.14; Al(s) -0.95 -1.36 -0.08; Al(s) 0.83 1.10 -0.17; Ru(s) -1.88 1.10 0.23; Ru(s) 1.68 -1.37 0.27; Ru(s) -3.53 -1.34 0.05; Ru(s) -0.14 3.46 0.06; Ru(s) 3.37 1.02 0.04; Ru(s) -0.02 -3.76 0.03"}}, "doubts": ["Some of these results are doubtful; see the notes after them."], "notes_on_the_results": {"doubts": ["On PET-MAD the molecule broke as it landed in 49 of 112 tries, so it probably also has a faster way to split than this one."]}, "run_times": ["a search for a fragment's poses with the learned potential PET-MAD (73 atoms): 863 s on 16 vCPUs (AMD EPYC).", "a search for a step's saddles with the learned potential PET-MAD (73 atoms): 687 s on 16 vCPUs (AMD EPYC).", "rev-vdW-DF2 search for a saddle and its ends in our DFT code, with the learned potential PET-MAD choosing the steps (73 atoms): 803 s on 16 vCPUs (Intel Xeon).", "rev-vdW-DF2 relaxation of a slab in our DFT code (64 atoms): 22 s on 16 vCPUs (AMD EPYC).", "rev-vdW-DF2 single point on a slab in our DFT code, with a search for lower electronic states, 3 runs (64 to 73 atoms): 15 to 615 s each on 16 vCPUs (AMD EPYC, Intel Xeon).", "r²SCAN+rVV10 single point on a slab in our DFT code, with a search for lower electronic states, 2 runs (64 to 73 atoms): 146 to 202 s each on 16 vCPUs (AMD EPYC, Intel Xeon).", "optB88-vdW single point on a slab in our DFT code, with a search for lower electronic states, 2 runs (64 to 73 atoms): 29 to 145 s each on 16 vCPUs (AMD EPYC, Intel Xeon).", "RPBE single point on a slab in our DFT code, with a search for lower electronic states, 2 runs (64 to 73 atoms): 24 to 37 s each on 16 vCPUs (AMD EPYC, Intel Xeon).", "searches for saddles and their ends with a learned potential, and not DFT (73 atoms): 18 s on one shared H100.", "rev-vdW-DF2 force constants of an adsorbate by finite differences in our DFT code, 2 runs (73 atoms): 331 to 482 s each on 16 vCPUs (AMD EPYC, Intel Xeon)."]}